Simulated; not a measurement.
{"material": "amorphous Si₅₉N₃₆B₅ at 2.596 g/cm³", "nominal_atomic_percent": {"B": 5.0, "N": 36.0, "Si": 59.0}, "how_its_cells_were_made": "Learned potentials (NEPs) cooled 6 melts of about 100 atoms (starting temperature 3300 to 3900 K) at 7.2 to 34 K/ps, at the stated density. Of several coolings of each, the amorphous one of lowest energy was annealed by the learned potential PET-MAD. The amorphous ones were 5 from NEP89 and 1 from the NEP fitted to PBEsol. VASP, in r²SCAN+rVV10 without spin, then relaxed each glass's atoms at 0 K. Springs hindered gas molecules from forming while it was hot. The density is an input. So fast a quench leaves far more dangling bonds than a real film has, and the composition may really crystallise or unmix.", "cell": "Number 1 of 6. One cell's values scatter about the glass's.", "atoms_in_the_cell": {"B": 5, "N": 35, "Si": 58}, "structure": {"method": "A learned potential's quench, last relaxed in r²SCAN+rVV10 by our DFT code.", "cubic_cell_side_angstrom": 11.16, "positions_angstrom": {"B": [[3.7, 1.88, 8.7], [0.3, 5.57, 8.44], [0.45, 3.01, 8.71], [5.5, 2.8, 7.18], [9.48, 0.74, 5.84]], "N": [[9.69, 9.12, 7.57], [10.75, 3.16, 2.65], [1.0, 2.73, 7.42], [10.95, 6.91, 8.83], [11.01, 4.32, 9.03], [2.35, 0.15, 6.59], [8.05, 2.91, 2.51], [5.3, 10.93, 6.1], [6.77, 2.02, 7.2], [2.39, 3.24, 2.8], [7.14, 5.36, 3.42], [3.44, 9.29, 8.54], [2.75, 0.8, 9.09], [1.25, 5.47, 7.37], [4.14, 2.78, 9.78], [8.56, 5.44, 8.85], [8.32, 10.98, 6.03], [9.6, 1.41, 0.69], [0.81, 7.98, 6.36], [8.18, 0.14, 2.8], [2.56, 4.06, 5.44], [10.87, 4.27, 5.29], [0.74, 9.88, 8.48], [9.53, 11.13, 9.49], [1.02, 1.94, 4.85], [5.22, 3.22, 2.85], [10.61, 0.53, 6.74], [5.47, 0.39, 2.46], [8.8, 2.6, 9.31], [0.3, 1.95, 9.73], [9.45, 1.74, 4.77], [4.26, 2.01, 7.38], [3.83, 1.59, 4.62], [9.45, 4.15, 0.29], [6.67, 1.56, 4.56]], "Si": [[9.39, 4.16, 9.67], [6.9, 7.82, 6.03], [9.08, 11.02, 1.36], [3.6, 2.1, 0.16], [5.61, 4.82, 6.65], [1.69, 1.16, 10.45], [5.47, 3.96, 9.63], [4.05, 5.74, 1.2], [3.82, 3.58, 1.87], [10.72, 7.83, 5.12], [10.37, 10.62, 8.1], [1.03, 3.85, 1.96], [4.02, 6.6, 3.4], [1.34, 10.25, 0.3], [2.1, 6.86, 6.78], [8.22, 10.41, 10.42], [3.91, 0.81, 6.17], [3.19, 8.8, 3.63], [3.59, 5.46, 5.4], [6.3, 7.96, 8.25], [6.71, 4.03, 2.43], [8.72, 6.13, 3.08], [8.81, 9.22, 6.08], [0.79, 6.15, 1.45], [6.19, 5.09, 0.43], [1.11, 4.11, 6.36], [6.28, 0.44, 9.97], [6.7, 10.39, 3.08], [9.72, 5.82, 0.83], [2.31, 10.53, 8.17], [9.74, 5.64, 5.26], [9.86, 1.49, 10.14], [10.75, 2.8, 4.36], [1.64, 10.51, 2.73], [2.44, 6.95, 11.14], [5.24, 1.67, 3.62], [5.42, 9.56, 4.95], [5.07, 9.15, 0.26], [7.47, 8.15, 2.57], [8.11, 1.63, 3.66], [7.15, 2.3, 8.87], [6.25, 6.76, 4.0], [5.05, 9.68, 9.15], [5.05, 0.29, 0.79], [9.45, 6.73, 9.72], [10.82, 9.44, 1.65], [3.09, 7.55, 8.79], [0.99, 1.26, 6.44], [7.97, 5.71, 7.07], [9.45, 2.93, 1.5], [0.06, 8.35, 7.87], [2.52, 2.68, 4.4], [6.8, 0.7, 6.07], [0.82, 8.02, 3.11], [4.96, 6.06, 8.56], [3.0, 8.89, 1.14], [6.69, 7.42, 0.52], [7.88, 8.26, 9.87]]}}, "density": {"method": "It's an input.", "g_per_cm3": 2.6}, "pressure": {"method": "The static pressure at that density, in r²SCAN+rVV10 by our DFT code.", "known_error": "It was within 1.5 GPa of VASP's in 19 films. It depends on the quench, and isn't a prediction of a deposited film's stress.", "gpa": 0.0}, "thermal_conductivity": {"method": "Calculated by the harmonic theory of Allen and Feldman, in r²SCAN+rVV10 without spin, by our plane-wave PAW DFT code. That relaxed the cell's atoms again at its volume, to 0.003 eV/Å, and found its force constants by perturbation theory, at 500 eV and the k-point (¼, ¼, ¼). They were interpolated to 4×4×4 wavevectors. The long-ranged forces of the Born charges are left out in this cell, where the filled and empty levels at that k-point, which may be a defect's, lie within 0.5 eV, and the levels there are smeared by 0.05 eV. A mode's diffusivity sums its couplings to the others by the heat flux, and we gave that sum's delta function a Gaussian's standard deviation of 1.5 meV, which is four spacings of the lower half of the modes. The modes have Bose–Einstein statistics, and the structure is frozen at every temperature. Anharmonicity, the long free paths of sound waves, any electrons' heat and a film's interfaces are left out.", "known_error": "It failed its check, and can read far too low. For 17 films of silicon nitride, silicon and carbon at room temperature, it gave a median 0.7 of the measured value, and 0.4 to 1.0 for eight in ten. It told them apart no better than one constant does. Hydrogenated silicon came out at a third of the measured value, and a bulk diamond-like carbon at under a tenth. Three carbon films read 0.8 to 1.5 at room temperature, and 0.4 to 0.9 at 100 K.", "cautions": ["Some of these results are doubtful; see the notes after them."], "at_300_k_w_per_m_k": 0.917, "along_x_y_and_z_at_300_k_w_per_m_k": [0.938, 0.923, 0.889], "by_temperature_w_per_m_k": {"100 K": 0.431, "150 K": 0.632, "200 K": 0.766, "250 K": 0.856, "300 K": 0.917, "400 K": 0.991, "500 K": 1.03, "600 K": 1.06}, "notes_on_the_results": {"cautions": ["In this cell, halving or doubling the Gaussian changes the value at 100 K by 12%."]}}, "run_times": ["r²SCAN+rVV10 relaxation, perturbation theory and Allen–Feldman sums in our DFT code (98 atoms): 526 s on 16 vCPUs (AMD EPYC)."]}